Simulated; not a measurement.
{"formula": "Eu2Sc2Ge2O", "space_group": "I4/mmm", "property": "Mössbauer parameters", "of": {"nucleus": "151Eu"}, "method": {"name": "r²SCAN", "program": "dft", "known_error": "In our tests its isomer shifts missed 26 measured ones by 1.3 mm/s on average, of a range of 14."}, "notes": ["The parameters are for atoms at rest. Velocities are for the γ ray of 21.54 keV. The coupling is eQVzz, for the ground level's tabulated quadrupole moment Q of +903 mb (Stone, IAEA, INDC(NDS)-0833, 2021).", "The isomer shift is against EuF₃, from the density at the nucleus by a straight line that is fitted to the measured shifts of 26 sites. It spreads the shifts of Eu(II) about half as widely again as they are measured. For Eu(III) it has held only in oxides and a fluoride. Beside Cl and Br, r²SCAN left that ion partly divalent, and its shift 4 mm/s too low. We haven't compared this nucleus's calculated couplings with measured ones.", "Spin–orbit coupling is left out, which can move the gradients at and beside Eu. In our tests it moved some heavy elements' by next to nothing, and Bi's in Bi₂Se₃ by over half.", "The gradients are those of the magnetic state, whose order, uneven filling of the orbitals or slight distortion can give a site a gradient or an asymmetry that the structure's symmetry forbids.", "In a metal, Eu that is really trivalent or of intermediate valence can come out too nearly divalent, with a shift that is several mm/s too low.", "The remaining notes are on the crystal's structure and ground state.", "r²SCAN can make the volume of a compound of divalent Eu 5% too small. It also binds trivalent Eu too weakly, by about 0.6 eV for each Eu atom beyond its usual error, in our test against measurement.", "r²SCAN can choose the wrong magnetic order in a metal."], "caution": "The crystal's structure or ground state is in some doubt; see the notes after the results.", "structure": {"cell": {"a": 4.351, "c": 15.887}, "sites": [["Eu", "4e", 0, 0, 0.1712], ["Sc", "4c", 0, 0.5, 0], ["Ge", "4e", 0, 0, 0.3777], ["O", "2a", 0, 0, 0]], "relaxed_in": "r²SCAN", "starting_structure": "a guess, made by putting other elements into another crystal's structure, and relaxing or resizing it with learned potentials"}, "values": {"sites": {"Eu": {"isomer_shift_mm_per_s": -8.7, "quadrupole_coupling_mm_per_s": 3.06, "Vzz_1e21_V_per_m2": 2.44, "asymmetry": 0, "Vzz_axis": "along c (towards a neighbouring O)"}}}, "ground_state": {"method": "r²SCAN", "program": "dft", "energy_above_hull_meV_per_atom": 0, "magnetic_order": "ferromagnetic", "kind_of_order_is_decided_in_this_method": false}, "notes_on_the_results": {"notes": ["No hyperfine field is given, since in our tests at Eu and Gd its contact part was 3 to 8 times the whole measured field.", "The remaining notes are on the crystal's structure and ground state.", "The magnetic order is undecided, since the lowest states are too close to rank with confidence.", "r²SCAN puts europium's filled 4f states too high, which often closes a gap, and then makes its magnetic order unreliable. In that functional the crystal's electrons nearly fill whole bands, so the real one may well be a semiconductor."]}, "run_times": {"this_property": ["r²SCAN single point with electric field gradients, 2 runs (7 atoms, spin-polarised): 41 s (1,600 k-points) and 83 s (2,700 k-points) on 16 vCPUs (Intel Xeon)."]}}